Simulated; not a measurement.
{"formula": "BaSr7CoFe7O24", "space_group": "R3m", "property": "relaxed structure and formation energy", "method": {"name": "r²SCAN+U (U = 2.3 eV on Co and 2.5 eV on Fe)", "program": "dft", "known_error": "On oxides and halides with a U in our tests, it missed measured formation enthalpies by 0.03 eV per atom and volumes by 1% on average. Its competing phases and elements may have used any of our builds. Put on one zero, their energies agreed within 0.13 meV per atom in nine of ten, but about one magnetic run in fifty ended in another state."}, "notes": ["A learned potential took the relaxation's first steps, and DFT finished it. No distortion of lower symmetry was looked for, except any that an order of spins or orbitals brings, so the crystal may be unstable against one.", "The hull is built from a list of measured and predicted phases of these elements, in the same method. Most of those were relaxed by a learned potential and then loosely by DFT, which in a few left the potential's cell as it was.", "The energies of the metals with a U, and of O₂, F₂ and Cl₂, each have a shift that is fitted to measured formation enthalpies.", "The states at the Fermi level are averaged over about 0.1 eV.", "A label such as Sr1 counts that element's sites, in the structure's order.", "The formation energy is relative to bcc Ba, fcc Sr (ferromagnetic in r²SCAN, unlike the real metal; the moments lower that metal by about 8 meV per Sr atom), Co's fitted energy, Fe's fitted energy and O₂'s fitted energy.", "r²SCAN+U can choose the wrong magnetic order, or give one to a crystal that really has none."], "caution": "Some of these results are doubtful; see the notes after them.", "structure": {"cell": {"a": 10.928, "c": 13.354}, "sites": [["Ba", "3a", 0, 0, -0.0012], ["Sr", "3a", 0, 0, 0.5008], ["Sr", "9b", 0.1669, 0.8331, 0.3334], ["Sr", "9b", 0.1665, 0.8335, 0.8329], ["Co", "3a", 0, 0, 0.7489], ["Fe", "3a", 0, 0, 0.251], ["Fe", "9b", 0.1658, 0.8342, 0.5828], ["Fe", "9b", 0.1675, 0.8325, 0.0836], ["O", "9b", 0.0838, 0.9162, 0.6659], ["O", "9b", 0.0846, 0.9154, 0.169], ["O", "9b", 0.2504, 0.7496, 1.0006], ["O", "9b", 0.2475, 0.7525, 0.4973], ["O", "18c", -0.0004, 0.2485, 0.5], ["O", "18c", 0.0793, 0.413, 0.6665]], "relaxed_in": "r²SCAN+U (U = 2.3 eV on Co and 2.5 eV on Fe)", "before_relaxation": {"source": "a calculated one from the Materials Project", "space_group": "R3m", "cell": {"a": 11.112, "c": 13.614}, "sites": [["Ba", "3a", 0, 0, 0], ["Sr", "3a", 0, 0, 0.4998], ["Sr", "9b", 0.1664, 0.8336, 0.3333], ["Sr", "9b", 0.1669, 0.8331, 0.8336], ["Co", "3a", 0, 0, 0.7493], ["Fe", "3a", 0, 0, 0.2508], ["Fe", "9b", 0.1661, 0.8339, 0.5833], ["Fe", "9b", 0.1671, 0.8329, 0.0837], ["O", "9b", 0.0808, 0.9192, 0.669], ["O", "9b", 0.0839, 0.9161, 0.1693], ["O", "9b", 0.2506, 0.7494, 0.9999], ["O", "9b", 0.2515, 0.7485, 0.4957], ["O", "18c", 0.0009, 0.2501, 0.5006], ["O", "18c", 0.0806, 0.413, 0.6664]]}}, "values": {"formation_energy_eV_per_atom": -2.178, "energy_above_hull_meV_per_atom": 23, "band_gap_eV": 0.0, "states_at_fermi_level_per_eV_per_atom": 0.12, "unenhanced_sommerfeld_coefficient_mJ_per_K2_per_mol_of_atoms": 0.29, "density_g_per_cm3": 5.72, "volume_Å3_per_atom": 11.51, "magnetic_order": "ferromagnetic", "kind_of_order_is_decided_in_this_method": true, "net_moment_μB_per_formula_unit": 31.01, "dimensions_of_bonding": 3, "is_polar": true, "nearest_neighbours_Å": {"Fe–O": 1.91, "Co–O": 1.93, "Sr–O": 2.67, "Ba–O": 2.77}, "neighbours": {"Ba": "12 O (9 at 2.77 and 3 at 2.78 Å) [BaO₁₂ cuboctahedron]", "Sr1, Sr2 and Sr3": "12 O at 2.67 to 2.75 Å [SrO₁₂ cuboctahedron]", "Co": "6 O (3 at 1.93 and 3 at 1.96 Å) [CoO₆ octahedron]", "Fe1, Fe2 and Fe3": "6 O at 1.91 to 1.94 Å [FeO₆ octahedron]", "O1": "1 Fe at 1.91 Å, 1 Co at 1.93 Å (Fe–O–Co 179°) and 4 Sr (2 at 2.72 and 2 at 2.73 Å)", "O2 and O6": "2 Fe at 1.94 Å (178° apart), 3 Sr at 2.69 to 2.74 Å and 1 Ba at 2.77 to 2.78 Å", "O3 and O5": "2 Fe at 1.92 Å (180° apart) and 4 Sr at 2.72 to 2.75 Å", "O4": "1 Fe at 1.92 Å, 1 Co at 1.96 Å (Fe–O–Co 177°), 3 Sr (1 at 2.67 and 2 at 2.73 Å) and 1 Ba at 2.77 Å"}, "shortest_distances_of_other_pairs_Å": {"Sr–Co": 3.31, "Sr–Fe": 3.32, "Ba–Co": 3.34, "Ba–Fe": 3.36, "Fe–Fe": 3.84, "Co–Fe": 3.84, "Ba–Sr": 3.85, "Sr–Sr": 3.85}, "lowest_mixture_of_other_formulas": [{"formula": "SrFeO3", "space_group": "Pm-3m", "share_of_atoms": 0.875, "formation_energy_eV_per_atom": -2.236, "structure_is_from": "the Materials Project"}, {"formula": "BaCoO3", "space_group": "P6_3/mmc", "share_of_atoms": 0.125, "formation_energy_eV_per_atom": -1.956, "structure_is_from": "the Materials Project"}], "energy_above_that_mixture_meV_per_atom": 23, "lower_form_from_the_search_of_magnetic_orders": {"space_group": "Cm", "cell": {"a": 10.947, "b": 10.953, "c": 7.701, "beta": 90.01}, "sites": [["Ba", "2a", 0, 0, 0], ["Sr", "2a", 0.0006, 0, 0.5034], ["Sr", "2a", 0.4995, 0, 0.5034], ["Sr", "2a", 0.4995, 0, 0.9995], ["Sr", "4b", 0.25, 0.2494, 0.5033], ["Sr", "4b", 0.25, 0.2493, 0.9993], ["Co", "2a", 0.7486, 0, 0.7509], ["Fe", "2a", 0.2511, 0, 0.2525], ["Fe", "2a", 0.2511, 0, 0.7502], ["Fe", "2a", 0.7491, 0, 0.2539], ["Fe", "4b", 0.0001, 0.2513, 0.2524], ["Fe", "4b", 0.4999, 0.2487, 0.75], ["O", "2a", 0.2511, 0, 0.5021], ["O", "2a", 0.2537, 0, 0.0005], ["O", "2a", 0.7466, 0, 0.985], ["O", "2a", 0.7489, 0, 0.5171], ["O", "4b", 0.0002, 0.2514, 0.4981], ["O", "4b", 0.12, 0.3709, 0.7505], ["O", "4b", 0.1273, 0.1264, 0.7473], ["O", "4b", 0.1274, 0.1265, 0.2552], ["O", "4b", 0.1267, 0.3779, 0.2521], ["O", "4b", 0.3708, 0.3754, 0.2559], ["O", "4b", 0.3751, 0.124, 0.2524], ["O", "4b", 0.375, 0.1238, 0.7504], ["O", "4b", 0.3776, 0.3677, 0.7473], ["O", "4b", 0.4998, 0.2462, 0.0048]]}}, "notes_on_the_results": {"notes": ["Through its 12 O, Ba shares faces with 6 Sr, 1 Co and 7 Fe, and corners with 12 Sr. Through its 12 O, Sr1 shares faces with 6 Sr, 1 Co and 7 Fe, and corners with 12 Sr. Through its 12 O, Sr2 shares faces with 6 Sr, 1 Co and 7 Fe, and corners with 4 Ba and 8 Sr. Through its 12 O, Sr3 shares faces with 2 Ba, 4 Sr, 1 Co and 7 Fe, and corners with 12 Sr. Through its 6 O, Co shares faces with 1 Ba and 7 Sr, and corners with 6 Fe. Through their 6 O, Fe1 and Fe3 each share faces with 1 Ba and 7 Sr, and corners with 6 Fe (Fe–O–Fe 178 to 180°). Through its 6 O, Fe2 shares faces with 1 Ba and 7 Sr, and corners with 2 Co and 4 Fe (Fe–O–Fe 178 to 180°).", "The search of magnetic orders also led to another form, with space group Cm and 11.54 Å³ per atom, which is 3 meV per atom lower. That form is ferromagnetic, with moments of up to 3.52 μB within atomic spheres.", "Neighbours in that form: Ba has 12 O (4 at 2.77 and 8 at 2.78 Å) [BaO₁₂ cuboctahedron]. Sr1, Sr2, Sr3, Sr4 and Sr5 have 12 O at 2.67 to 2.76 Å [SrO₁₂ cuboctahedron]. Co has 6 O (2 at 1.80, 2 at 2.00 and 2 at 2.02 Å) [CoO₆ octahedron, uneven bonds]. Fe1, Fe2, Fe4 and Fe5 have 6 O at 1.86 to 1.98 Å [FeO₆ octahedron]. Fe3 has 6 O at 1.89 to 2.07 Å [FeO₆ octahedron]. O1, O5, O9, O11 and O12 have 2 Fe at 1.89 to 1.96 Å (180° apart) and 4 Sr at 2.70 to 2.76 Å. O2, O7, O8, O10 and O14 have 2 Fe at 1.91 to 1.98 Å (178° apart), 3 Sr at 2.67 to 2.75 Å and 1 Ba at 2.77 to 2.78 Å. O3 has 1 Co at 1.80 Å, 1 Fe at 2.07 Å (Co–O–Fe 179°), 3 Sr (1 at 2.71 and 2 at 2.75 Å) and 1 Ba at 2.78 Å. O4 and O6 have 1 Co at 1.80 to 2.00 Å, 1 Fe at 1.86 to 2.03 Å (Co–O–Fe 180°) and 4 Sr at 2.71 to 2.76 Å. O13 has 1 Fe at 1.87 Å, 1 Co at 2.02 Å (Fe–O–Co 178°), 3 Sr (1 at 2.68, 1 at 2.72 and 1 at 2.73 Å) and 1 Ba at 2.77 Å. The shortest Sr–Fe distance is 3.32 Å, Sr–Co 3.33 Å, Ba–Co 3.35 Å, Ba–Fe 3.36 Å, Sr–Sr 3.82 Å, Ba–Sr 3.82 Å, Co–Fe 3.83 Å and Fe–Fe 3.83 Å.", "The other values and the later notes are of the crystal, and not of that form.", "No other structure of this formula was found to lie lower.", "The Co and Fe ions lie on a symmetry axis and, by a rough count from the net moment, may have their d level partly filled, and no run started from a Jahn–Teller distortion that alternates from ion to ion. So r²SCAN+U could have missed a gap that needs such a distortion, or an order of the orbitals or charges.", "Occupations of the d shells' natural orbitals, out of 1 for each spin, with U = 2.3 eV on Co and 2.5 eV on Fe: Co, majority 1.00 × 3, 0.91 × 2 and minority 0.99, 0.34 × 2, 0.21 × 2; Fe1, majority 1.00 × 3, 0.87 × 2 and minority 0.29 × 2, 0.17 × 3; Fe2, majority 1.00 × 3, 0.87, 0.85 and minority 0.29, 0.28, 0.18, 0.17 × 2; Fe3, majority 1.00 × 3, 0.87 × 2 and minority 0.29 × 2, 0.17 × 3.", "The electrons with a U may settle in several states, and this is the lowest that a search found in this cell.", "The crystal comes out as a metal with its U, which suits insulators: a U favours moments, and an order of charges or orbitals that would open a gap can be missed."]}, "run_times": {"relaxation_and_ground_state": ["The learned potential PET-OMat, first guess at the structure, which DFT may not use (40 atoms): 10 s on 4 vCPUs (Intel Xeon).", "r²SCAN+U single point, 43 runs (spin-polarised): from 10 s (40 atoms, 3×3×3 k-mesh, light settings) to 10 min (80 atoms, 128 k-points) on 16 vCPUs, summing to 68 min.", "r²SCAN+U search for the lowest filling of the orbitals, 2 runs (spin-polarised, light settings): 4.5 min (40 atoms, 2×2×2 k-mesh) and 43 min (80 atoms, 4 k-points) on 16 vCPUs (Intel Xeon).", "r²SCAN+U search for the lowest filling of the orbitals (40 atoms, 2×2×2 k-mesh, spin-polarised, light settings): 60 s on 4 vCPUs (Intel Xeon).", "r²SCAN+U relaxation, 3 runs (spin-polarised): from 2.0 min (40 atoms, 108 k-points, 6 steps) to 16 min (80 atoms, 48 k-points, 8 steps) on 16 vCPUs (Intel Xeon), summing to 25 min.", "r²SCAN+U single point (40 atoms, 54 k-points, light settings): 18 min on 4 vCPUs (Intel Xeon).", "r²SCAN+U single point with band energies, 2 runs (40 atoms, 256 k-points, spin-polarised): 55 s (bands at 3 k-points) and 3.4 min (bands at 69 k-points) on 16 vCPUs.", "Together these used 40 vCPU-hours."]}}